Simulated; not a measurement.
{"formula": "Nb2V3Fe", "space_group": "P6_3/mmc", "property": "magnetic ground state among collinear orders", "method": {"name": "r²SCAN", "program": "dft", "known_error": "On metals of V to Ni other than oxides and halides in our tests, it told rightly whether a magnet has a net moment or is an antiferromagnet in 82 of 96, made strong magnets' net moments 14% too large on average, and gave moments to 13 of 22 that have no magnetic order. Its competing phases and elements may have used any of our builds. Put on one zero, their energies agreed within 0.13 meV per atom in nine of ten, but about one magnetic run in fifty ended in another state."}, "notes": ["The moments are spins alone, and a site's is that within a sphere whose radius is about 0.4 of its atom's shortest bond.", "The polarisation is averaged over about 0.1 eV.", "Moments that are too large can reverse the polarisation's sign, as they do in iron.", "In our tests r²SCAN made most magnetic metals' net moments too large, a few by over half. A weak moment can be several times too large, and even a large one may not be real."], "caution": "Some of these results are doubtful; see the notes after them.", "structure": {"cell": {"a": 5.016, "c": 8.055}, "sites": [["Nb", "4f", "1/3", "2/3", 0.0581], ["V", "6h", 0.8318, 0.6636, 0.25], ["Fe", "2a", 0, 0, 0]], "relaxed_in": "r²SCAN", "starting_structure": "a calculated one from the Open Quantum Materials Database"}, "values": {"magnetic_order": "ferromagnetic", "kind_of_order_is_decided_in_this_method": true, "net_moment_μB_per_formula_unit": 0.84, "magnetisation_T": 0.11, "site_moments_μB": {"V": -0.2, "Fe": 1.73}, "spin_polarisation_at_fermi_level_percent": 30, "list_of_orders": [{"order": "parallel spins", "energy_meV_per_magnetic_atom": 0}, {"order": "spins opposed in all of the Fe–Fe pairs at 4.03 Å and none at 5.02 Å", "energy_meV_per_magnetic_atom": 26}, {"order": "spins opposed in all of the Fe–Fe pairs at 4.03 Å and 2/3 at 5.02 Å", "energy_meV_per_magnetic_atom": 26}, {"order": "spins opposed in none of the Fe–Fe pairs at 4.03 Å and 2/3 at 5.02 Å", "energy_meV_per_magnetic_atom": 38}]}, "ground_state": {"method": "r²SCAN", "program": "dft", "energy_above_hull_meV_per_atom": 0}, "notes_on_the_results": {"notes": ["By their coarse meshes of k-points, the list's energies can be several meV off.", "This is the lowest state found from 16 collinear starts. The list's distances and energies, per Fe, are from rougher runs with fewer k-points, on the structure relaxed from parallel spins. With the two compared states relaxed and with the full k-points, the best other state (spins opposed in all of the pairs at 4.03 Å and 2/3 at 5.02 Å) lies 19.3 meV per Fe higher. The list leaves out the state without moments, which lies at +119."]}}